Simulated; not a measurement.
{"formula": "Y5TeSe4", "space_group": "C2/m", "property": "orbital make-up of the electronic states", "method": {"name": "r²SCAN+rVV10, with Löwdin's projections of the states", "program": "our DFT code", "known_error": "In our tests on 61 crystals, our DFT code and VASP agreed within 0.05 eV on a centre and 1 point on a share nine times in ten, but another choice of orbitals often changes a share by 10 to 60% of itself, and typically moves a centre by 0.1 eV, or by 0.3 for an early metal's d and 0.7 for a metal's p."}, "notes": ["Our DFT code projects the states on free atoms' orbitals, made orthogonal by Löwdin's method, and our own script averages over energy, so counts and shares are approximate.", "A shell's centre is the mean energy of the middle 80% of its filled states, over all its element's atoms, and its marks are the means around their 10% and 90% points. Its count includes its share of the bonds, so a formally empty shell has one too.", "Energies are from the Fermi level, and states are counted down to −17 eV. A shell may have gaps between its marks, so its centre is a mean and needn't be a level. Weight in a distant band can pull a mark far out, and the centre too.", "Densities of states are of both spins, and are converged to about 5%, except beside narrow peaks and in dips. Those at the Fermi level are averaged over about 0.1 eV, so beside a steep edge they take in its tail.", "The rest of the states lies in shells that aren't named, such as most elements' outer s, or in no orbital, as between the atoms. Most metals' empty p shells aren't projected on, so their neighbours' counts and shares take in part of that weight.", "The d shell of Y is wide enough to take in part of the neighbours' states, so its weight in the filled states and at the Fermi level can be too high.", "These states are calculated without spin–orbit coupling, which would split Se 4p and Te 5p."], "values": {"filled_shells": {"Y 4d": {"electrons_per_atom": 2.2, "centre_eV": null, "lower_mark_eV": null, "upper_mark_eV": -0.3}, "Te 5s": {"electrons_per_atom": 1.6, "centre_eV": -12.97, "lower_mark_eV": -13.1, "upper_mark_eV": -12.5}, "Te 5p": {"electrons_per_atom": 4.5, "centre_eV": -4.53, "lower_mark_eV": -6.1, "upper_mark_eV": -3.5}, "Se 4p": {"electrons_per_atom": 4.6, "centre_eV": -5.32, "lower_mark_eV": -6.4, "upper_mark_eV": -4.3}}, "states_at_the_fermi_level_per_eV_per_atom": 0.48, "mean_states_per_eV_per_atom_in_ranges_from_the_fermi_level": {"−1.5 to 0 eV": 0.3, "−0.3 to 0 eV": 0.46, "0 to 0.3 eV": 0.56, "0 to 1.5 eV": 0.7}, "shares_at_the_fermi_level_percent": {"Y 4d": 83, "Se 4p": 6, "Te 5p": 2, "the rest": 9}, "states_at_the_fermi_level_per_eV_per_atom_of_its_element": {"Y 4d": 0.8, "Te 5s": 0.009, "Te 5p": 0.084, "Se 4p": 0.074}}, "structure": {"cell": {"a": 13.646, "b": 4.109, "c": 10.114, "beta": 119.61}, "sites": [["Y", "2a", 0, 0, 0], ["Y", "4i", 0.2093, 0, 0.8148], ["Y", "4i", 0.3877, 0, 0.6077], ["Te", "2c", 0, 0, 0.5], ["Se", "4i", 0.2041, 0, 0.2942], ["Se", "4i", 0.4055, 0, 0.1066]], "relaxed_in": "r²SCAN+rVV10", "starting_structure": "a calculated one from the Alexandria database"}, "ground_state": {"method": "r²SCAN+rVV10", "program": "our DFT code", "energy_above_hull_meV_per_atom": 33, "magnetic_order": "none"}, "notes_on_the_results": {"notes": ["Part of Y 4d lies far down, among the s bands, which pull its lower mark down to −10.5 eV, and can pull its centre too, which comes out at −3.70 eV, so neither is given as a value.", "Within 1.5 eV of the Fermi level the density of states, per eV and atom and averaged over about 0.1 eV, is highest (1.01) at the upper end of that range. Within 1.5 eV of the Fermi level it is lowest (0.14) at the lower end of that range."]}, "run_times": {"this_property": ["Our DFT code, r²SCAN+rVV10 single point with density of states (10 atoms, 9×9×9 k-mesh, 17×17×17 k-mesh for the density of states): 2.5 min on 16 vCPUs (AMD EPYC)."]}}